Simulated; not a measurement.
{"material": "amorphous SiO₂/largely crystalline HfO₂ with an oxide layer of 50% Dy and 50% P", "family": "dipole layers between amorphous silica and largely crystalline hafnia", "design": {"dopant": "Dy", "codopant": "P", "share": 50}, "added_cations_1e14_per_cm2": {"Dy": 3.63, "P": 3.63}, "method": "Learned potentials made this structure. NEP89 quenched the two films, and PET-MAD relaxed them, and then, with every mass set to 25 u, melted the middle of the stack at 5000 K, held it at 3200 K for 4.5 ps, cooled it to 1400 K in 9 ps and then to 100 K, and relaxed it. r²SCAN in our DFT code at 500 eV (PAW, Γ point, dipole correction) then relaxed it for up to 12 steps, towards 0.12 eV/Å. Atoms tagged 0 stayed where the potentials put them, and those tagged 2 moved as one body. The undoped stacks' and crystalline oxides' values were calculated beforehand in our DFT code, with the same PAW files. A threshold shift is the vacuum step of a blank, which is the same stack with a layer of HfO₂, less this stack's. The learned potential is poor for open 4f shells, so it melted Y in place of Dy, and only the DFT relaxation tells the two apart. There Dy is trivalent, with its 4f electrons held in the core, so their levels are left out of the gap. In trials with P alone, no chain of bonds joined the silica to the hafnia in 3 of 16 cells. The shift of such a cell is that of two separate faces with the oxide between them, and not of a bonded gate stack.", "check_against_measurements": "This method missed its check: for six elements, differences between mean shifts were 0.32 V off, where 0.25 was allowed and predicting no change gives 0.44. That supports a large change's direction, and not its size. The other quantities are unchecked. Measured with Dy alone, in other stacks: about −0.25 V from a 1 nm cap, of which an unknown share reached the interface (Van Elshocht et al., Journal of Vacuum Science and Technology B 27, 209, 2009). No measured shift was compared for P.", "limits": "There is no silicon channel, gate metal or fixed charge, and the layer was put at the interface by hand. The potentials have no explicit long-range electrostatics. PET-MAD's energies favour large dipoles more than r²SCAN's do, so it probably exaggerates differences between layers. The slab's free faces can set its gap. The melt's height is fixed by an assumed volume for each oxide, which the added thickness mostly repeats.", "note": "This is one small glass. Its step scatters from glass to glass by 0.6 to 1.2 V, depending on the layer, so only the mean of many is a prediction. A state's shares are as our DFT code divides it among the atoms, and another division would give other shares.", "caution": "Some of these results are doubtful; see the notes after them.", "zero_of_the_shifts": "The blank only adds HfO₂ to HfO₂, which should shift nothing, yet its vacuum step lies 0.26 ± 0.05 V from that of the stack with no layer, for an unknown cause. So the zero of these shifts is unsure by about that much, and those from the blank were mostly more negative than the measured ones. This layer's mean shift is negative from the blank and positive from the stack with no layer, so the calculation doesn't show which way it moves a threshold.", "threshold_shift_of_all_cells_V": {"mean": -0.204, "standard_error": 0.08, "cells": 128, "mean_from_the_stack_with_no_layer": 0.061}, "r2SCAN": {"vacuum_step_hafnia_less_silica_eV": -2.526, "slab_gap_eV": 3.324, "highest_filled_state_shares": {"O": 0.95, "Si": 0.03, "Hf": 0.0, "P": 0.0, "Dy": 0.01}, "lowest_empty_state_shares": {"O": 0.38, "Si": 0.0, "Hf": 0.61, "P": 0.0, "Dy": 0.0}, "threshold_shift_V": 0.62, "largest_force_left_eV_per_angstrom": 0.274, "dopants": {"Dy": {"effective_coordination_number": 4.41, "oxygen_bond_angstrom": 2.203, "share_of_its_oxygens_on_Si": 0.3, "share_of_its_oxygens_on_Hf": 0.4}, "P": {"effective_coordination_number": 3.96, "oxygen_bond_angstrom": 1.534, "share_of_its_oxygens_on_Si": 0.06, "share_of_its_oxygens_on_Hf": 0.56}}, "Si_O_Si_bridges": 44, "oxygens_on_one_Si": 8, "O_O_bonds": 0}, "structure_from_the_learned_potentials": {"cell_angstrom": [10.5, 10.5, 30.0], "elements": "O O O O O Si O Si O O O O Si O Si O Si O Si O O O O Si O Si Si Si O Si O O O Si O Si Si O Si Si O O Si O O Si O Si O O O O O O O Si Si O O O O Si O O O O O O Si O O Si O Hf O O O O Hf Hf O O Hf O O Hf O O Hf O Hf O O O O O Hf O Hf O O O O O O O Hf O O O Hf Hf Hf O O Hf O Hf Hf O O O Hf Hf Hf O O O O O O Hf Hf Hf O O Hf O O O O O O Hf O P O Dy O O O P O Dy Dy O P O O O P O O Dy O O O O", "tags": "000101110101011001100000000101101110000000101101110011000101111110111101122221211211221121212222121122221221211221121212221111222112111211111212111111111111111111111111", "positions_angstrom": [[1.98, 3.914, 7.998], [7.871, 2.614, 8.115], [5.545, 5.747, 6.619], [5.232, 8.083, 10.485], [4.013, 0.08, 6.039], [1.109, 1.379, 11.902], [3.808, 5.418, 10.44], [0.854, 4.469, 11.77], [9.98, 6.447, 5.238], [7.481, 5.557, 12.493], [4.756, 4.007, 8.387], [5.112, 1.69, 13.323], [0.583, 4.335, 8.727], [7.301, 9.529, 9.814], [3.987, 8.569, 11.433], [0.914, 9.46, 8.977], [7.845, 2.907, 6.5], [0.559, 2.876, 11.771], [2.163, 10.351, 9.547], [8.814, 4.104, 5.979], [8.344, 1.584, 5.665], [6.611, 7.559, 8.297], [1.002, 4.284, 5.584], [5.262, 9.753, 6.655], [1.362, 9.98, 6.463], [8.335, 0.04, 6.187], [10.143, 5.045, 6.078], [9.396, 10.399, 13.122], [5.351, 8.254, 6.032], [6.313, 5.869, 13.624], [3.432, 3.498, 15.869], [2.798, 0.661, 8.291], [10.329, 5.074, 12.818], [7.477, 0.27, 10.822], [1.979, 1.187, 13.204], [9.176, 7.733, 5.876], [5.084, 4.227, 6.818], [10.095, 8.07, 7.173], [2.203, 3.553, 6.409], [0.196, 9.522, 7.528], [6.27, 3.27, 6.25], [4.989, 9.603, 8.242], [5.573, 2.166, 11.878], [9.394, 0.018, 7.442], [8.551, 1.322, 10.254], [4.828, 4.283, 9.954], [2.123, 1.965, 6.104], [3.59, 5.704, 12.032], [7.878, 10.338, 12.412], [6.906, 3.06, 12.118], [6.756, 10.362, 6.527], [8.835, 9.25, 5.258], [3.256, 7.28, 12.11], [6.01, 0.895, 10.96], [10.26, 2.956, 8.9], [2.582, 0.539, 6.692], [6.294, 7.138, 6.749], [3.01, 9.286, 10.374], [7.734, 7.048, 6.068], [4.878, 5.327, 12.976], [8.63, 3.978, 10.452], [7.373, 4.417, 11.367], [6.307, 4.85, 10.239], [2.342, 4.755, 12.443], [1.83, 1.072, 10.513], [10.331, 5.324, 7.68], [4.547, 2.987, 10.914], [0.834, 4.976, 10.201], [8.79, 2.701, 9.45], [6.727, 5.025, 14.974], [3.7, 4.014, 6.001], [5.997, 8.722, 9.233], [7.248, 10.465, 19.375], [1.684, 7.462, 23.235], [5.182, 0.779, 24.762], [10.434, 1.093, 22.936], [5.181, 3.586, 24.7], [8.856, 3.357, 16.096], [8.685, 2.212, 23.23], [6.881, 8.95, 20.656], [3.358, 7.136, 19.314], [1.682, 0.78, 24.757], [3.512, 3.502, 20.645], [8.392, 0.719, 17.103], [5.185, 8.84, 24.708], [5.185, 7.463, 23.239], [5.542, 5.362, 17.582], [3.672, 2.049, 19.288], [3.435, 10.128, 24.334], [1.835, 7.489, 21.092], [10.436, 10.13, 24.332], [10.383, 2.139, 19.064], [3.433, 1.094, 22.942], [8.684, 6.027, 24.76], [5.179, 6.026, 24.762], [6.938, 8.871, 22.757], [1.701, 1.448, 18.847], [10.434, 6.346, 22.94], [5.63, 1.289, 19.278], [1.953, 3.336, 17.888], [1.682, 6.026, 24.756], [3.433, 6.346, 22.94], [1.68, 3.587, 24.695], [6.933, 6.347, 22.947], [1.042, 2.876, 15.574], [3.427, 3.616, 22.745], [10.431, 4.876, 24.324], [6.837, 7.935, 18.856], [10.433, 8.867, 22.754], [9.819, 5.129, 20.041], [10.326, 3.382, 20.582], [3.43, 4.876, 24.326], [5.182, 2.212, 23.233], [8.543, 2.677, 21.114], [6.697, 2.971, 18.799], [6.935, 10.129, 24.338], [5.34, 2.43, 21.108], [1.682, 2.211, 23.226], [5.467, 6.385, 19.181], [1.687, 8.838, 24.704], [8.682, 3.588, 24.698], [10.429, 3.617, 22.741], [7.196, 4.513, 16.805], [8.965, 6.714, 19.219], [7.826, 9.426, 17.534], [2.12, 10.013, 19.586], [6.932, 3.62, 22.747], [6.934, 1.097, 22.948], [8.685, 8.839, 24.712], [1.006, 0.561, 17.18], [5.22, 7.713, 21.04], [6.932, 4.877, 24.331], [6.896, 3.842, 20.617], [3.468, 8.974, 20.645], [8.511, 7.796, 20.991], [8.688, 0.78, 24.759], [9.858, 1.605, 16.21], [4.988, 10.209, 20.508], [7.247, 5.646, 19.916], [9.463, 8.526, 18.229], [4.938, 4.868, 20.423], [3.442, 8.87, 22.752], [1.698, 2.467, 21.005], [8.685, 7.466, 23.24], [9.484, 0.852, 14.417], [2.045, 3.793, 16.424], [8.425, 5.825, 17.482], [10.184, 4.829, 14.885], [3.531, 9.0, 17.356], [1.509, 5.201, 16.198], [4.21, 10.304, 15.295], [1.996, 6.547, 19.864], [5.954, 9.096, 16.472], [3.407, 1.748, 14.526], [1.205, 8.859, 17.614], [8.35, 8.93, 15.578], [9.582, 8.232, 14.959], [6.235, 7.438, 13.876], [4.961, 0.588, 17.526], [0.898, 6.883, 18.869], [4.61, 9.826, 16.698], [10.38, 0.308, 11.955], [9.675, 8.831, 13.514], [6.043, 9.482, 13.958], [2.134, 5.084, 20.253], [4.518, 9.512, 12.587], [0.383, 8.577, 15.675], [9.35, 6.763, 14.892]]}, "structure_after_r2SCAN": {"cell_angstrom": [10.5, 10.5, 30.0], "elements": "O O O O O Si O Si O O O O Si O Si O Si O Si O O O O Si O Si Si Si O Si O O O Si O Si Si O Si Si O O Si O O Si O Si O O O O O O O Si Si O O O O Si O O O O O O Si O O Si O Hf O O O O Hf Hf O O Hf O O Hf O O Hf O Hf O O O O O Hf O Hf O O O O O O O Hf O O O Hf Hf Hf O O Hf O Hf Hf O O O Hf Hf Hf O O O O O O Hf Hf Hf O O Hf O O O O O O Hf O P O Dy O O O P O Dy Dy O P O O O P O O Dy O O O O", "tags": "000101110101011001100000000101101110000000101101110011000101111110111101122221211211221121212222121122221221211221121212221111222112111211111212111111111111111111111111", "positions_angstrom": [[1.98, 3.914, 7.998], [7.871, 2.614, 8.115], [5.545, 5.747, 6.619], [5.149, 8.156, 10.508], [4.013, 0.08, 6.039], [0.906, 1.506, 11.868], [3.69, 5.49, 10.361], [0.754, 4.577, 11.746], [9.98, 6.447, 5.238], [7.402, 5.557, 12.624], [4.756, 4.007, 8.387], [5.187, 1.664, 13.179], [0.583, 4.335, 8.727], [7.265, 9.538, 9.79], [3.87, 8.658, 11.417], [0.914, 9.46, 8.977], [7.845, 2.907, 6.5], [0.329, 3.012, 11.82], [2.059, 10.457, 9.543], [8.814, 4.104, 5.979], [8.344, 1.584, 5.665], [6.611, 7.559, 8.297], [1.002, 4.284, 5.584], [5.262, 9.753, 6.655], [1.362, 9.98, 6.463], [8.335, 0.04, 6.187], [10.143, 5.045, 6.078], [9.014, 10.66, 13.164], [5.351, 8.254, 6.032], [6.112, 6.15, 13.572], [2.629, 3.914, 15.462], [2.798, 0.661, 8.291], [10.241, 5.387, 12.643], [7.383, 0.353, 10.69], [1.998, 1.404, 13.0], [9.176, 7.733, 5.876], [5.084, 4.227, 6.818], [10.095, 8.07, 7.173], [2.203, 3.553, 6.409], [0.196, 9.522, 7.528], [6.27, 3.27, 6.25], [4.989, 9.603, 8.242], [5.594, 2.207, 11.74], [9.394, 0.018, 7.442], [8.545, 1.368, 10.24], [4.764, 4.382, 9.936], [2.123, 1.965, 6.104], [3.444, 5.808, 11.94], [7.6, 10.553, 12.316], [6.906, 3.113, 12.036], [6.756, 10.362, 6.527], [8.835, 9.25, 5.258], [3.048, 7.36, 11.989], [5.937, 1.062, 10.65], [10.26, 2.956, 8.9], [2.582, 0.539, 6.692], [6.294, 7.138, 6.749], [2.974, 9.504, 10.406], [7.734, 7.048, 6.068], [4.737, 5.487, 12.902], [8.548, 4.078, 10.384], [7.321, 4.52, 11.35], [6.206, 5.018, 10.306], [2.289, 4.738, 12.413], [1.469, 1.156, 10.413], [10.331, 5.324, 7.68], [4.486, 3.129, 10.974], [0.839, 5.009, 10.173], [8.777, 2.752, 9.439], [6.344, 5.402, 15.012], [3.7, 4.014, 6.001], [5.961, 8.715, 9.232], [6.522, 11.097, 19.396], [0.954, 8.167, 23.3], [4.451, 1.484, 24.827], [9.703, 1.798, 23.001], [4.45, 4.291, 24.765], [8.214, 3.826, 16.184], [7.954, 2.917, 23.294], [6.15, 9.609, 20.697], [2.658, 7.841, 19.276], [0.951, 1.484, 24.822], [2.804, 4.146, 20.698], [7.58, 1.21, 16.985], [4.455, 9.544, 24.773], [4.455, 8.168, 23.304], [4.956, 5.939, 17.602], [2.946, 2.771, 19.273], [2.704, 10.833, 24.399], [1.179, 8.114, 21.134], [9.705, 10.835, 24.397], [9.732, 2.833, 19.134], [2.703, 1.799, 23.007], [7.954, 6.732, 24.824], [4.449, 6.731, 24.827], [6.208, 9.576, 22.822], [0.985, 2.099, 18.764], [9.703, 7.051, 23.005], [4.914, 1.918, 19.293], [1.198, 3.657, 17.467], [0.952, 6.731, 24.82], [2.703, 7.051, 23.004], [0.95, 4.291, 24.76], [6.203, 7.052, 23.012], [0.207, 3.196, 15.204], [2.697, 4.321, 22.81], [9.701, 5.58, 24.389], [6.062, 8.582, 18.901], [9.703, 9.571, 22.819], [9.16, 5.8, 20.185], [9.62, 4.029, 20.669], [2.699, 5.581, 24.391], [4.452, 2.917, 23.298], [7.823, 3.341, 21.18], [6.034, 3.598, 18.852], [6.205, 10.834, 24.403], [4.618, 3.087, 21.158], [0.952, 2.916, 23.291], [4.774, 6.992, 19.163], [0.957, 9.542, 24.768], [7.952, 4.293, 24.763], [9.698, 4.322, 22.806], [6.66, 5.024, 16.931], [8.297, 7.353, 19.318], [7.081, 9.951, 17.54], [1.494, 10.671, 19.565], [6.201, 4.325, 22.812], [6.204, 1.802, 23.013], [7.955, 9.543, 24.776], [0.136, 1.073, 17.256], [4.483, 8.382, 21.103], [6.202, 5.582, 24.396], [6.172, 4.495, 20.674], [2.778, 9.646, 20.7], [7.773, 8.467, 21.067], [7.958, 1.485, 24.824], [9.131, 2.051, 16.159], [4.279, 10.899, 20.59], [6.537, 6.31, 20.011], [8.724, 9.148, 18.314], [4.235, 5.51, 20.44], [2.712, 9.575, 22.817], [0.998, 3.17, 21.112], [7.955, 8.17, 23.305], [8.835, 1.163, 14.401], [1.22, 4.126, 15.993], [7.79, 6.381, 17.65], [9.33, 5.116, 14.497], [2.744, 9.731, 17.038], [0.642, 5.514, 15.81], [3.754, 11.203, 15.205], [1.329, 7.214, 19.873], [5.218, 9.657, 16.372], [3.346, 2.524, 13.96], [0.568, 9.452, 17.67], [7.686, 9.24, 15.652], [8.95, 8.536, 15.079], [6.088, 7.725, 13.666], [4.303, 1.108, 17.6], [0.19, 7.533, 18.927], [3.929, 10.526, 16.546], [10.206, 0.463, 12.183], [9.142, 9.103, 13.64], [5.738, 9.838, 13.987], [1.499, 5.737, 20.183], [4.267, 9.583, 12.631], [-0.301, 8.909, 15.845], [8.73, 7.067, 14.979]]}, "notes_on_the_results": {"known_limit": "Where our DFT code holds a lanthanide's 4f shell in the core, it uses pslibrary's PAW files with an added f projector. That projector was set by agreement with VASP, so a repeat in VASP isn't wholly independent. "}, "run_times": ["melt and quench of 2 cells with the learned potential PET-MAD, 64 runs (168 atoms): 2,572 to 6,268 s each on 4 vCPUs (AMD EPYC, Intel Xeon).", "r²SCAN relaxation in our DFT code, 128 runs (168 atoms): 143 to 1,090 s each on 16 vCPUs (AMD EPYC, Intel Xeon).", "HSE06 single point in our DFT code, 4 runs (168 atoms): 658 to 1,428 s each on 16 vCPUs (AMD EPYC, Intel Xeon)."]}